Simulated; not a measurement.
{"formula": "NiMn2Ti3(PO4)6", "space_group": "R3", "property": "surface energy and band edges", "of": {"face": "(0 1 -1 5)", "terminations": ["TiO (out of Ti2PO3), with O at 0.31 Å, half a plane of O at 0.63 Å, PO at 0.77 Å, O (out of PO3) at 1.15 Å, O at 1.46 Å, TiPO2 (out of NiTiPO3) at 1.88 Å and O at 2.29 Å beneath it as cut", "NiO (out of NiTiPO3), with O at 0.26 Å, PO2 (out of PO3) at 0.74 Å, Mn at 1.07 Å, half a plane of O at 1.31 Å, O at 1.53 Å, TiPO2 (out of Ti2PO3) at 1.94 Å and O at 2.29 Å beneath it as cut"]}, "method": {"name": "r²SCAN+U (U = 2.4 eV on Ni, 1.7 eV on Mn and 1.4 eV on Ti) on a slab", "program": "dft"}, "notes": ["The cut isn't flat, but goes round some atoms.", "The cut breaks 5.8 Mn–O (2.16 to 2.27 Å), 4.9 Ti–O (2.01 to 2.07 Å) and 3.3 Ni–O (2.10 Å) bonds per nm², for the two new faces together.", "The slab's two sides differ, so its energy and stress are their means, and any pair of numbers is in the order of the terminations.", "With a U, the d or f electrons at a face may have several states, and no other was sought.", "The slab is bare and stoichiometric. A learned potential (PET-OMat) chose its cut.", "The remaining notes are on the crystal's structure and ground state.", "In our tests on oxides, the gap in r²SCAN with a U missed measured ones by 0.5 eV on average, and was about as often too wide as too narrow.", "r²SCAN+U can choose the wrong magnetic order, or give one to a crystal that really has none."], "caution": "Some of these results are doubtful; see the notes after them.", "values": {"mean_surface_energy_J_per_m2": null, "ionisation_energy_eV": null, "electron_affinity_eV": null}, "structure": {"cell": {"a": 8.566, "c": 20.934}, "sites": [["Ni", "3a", 0, 0, 0.0019], ["Mn", "3a", 0, 0, 0.1403], ["Mn", "3a", 0, 0, 0.6426], ["Ti", "3a", 0, 0, 0.2872], ["Ti", "3a", 0, 0, 0.4977], ["Ti", "3a", 0, 0, 0.7906], ["P", "9b", 0.0003, 0.2932, 0.8961], ["P", "9b", 0.0028, 0.7085, 0.3935], ["O", "9b", -0.0006, 0.1879, 0.8355], ["O", "9b", 0.0035, 0.8117, 0.3331], ["O", "9b", 0.0224, 0.8256, 0.4518], ["O", "9b", 0.0048, 0.1771, 0.5616], ["O", "9b", 0.0292, 0.8339, 0.069], ["O", "9b", 0.1362, 0.4587, 0.6231], ["O", "9b", 0.1736, 0.4804, 0.8888], ["O", "9b", 0.1709, 0.6868, 0.3884]], "relaxed_in": "r²SCAN+U (U = 2.4 eV on Ni, 1.7 eV on Mn and 1.4 eV on Ti)", "starting_structure": "a calculated one from the Materials Project", "slab": {"atoms": 180, "thickness_A": 18.2, "surface_cell": {"a": 8.57, "b": 14.83, "gamma": 73.2}}}, "ground_state": {"method": "r²SCAN+U", "program": "dft", "energy_above_hull_meV_per_atom": 12, "magnetic_order": "ferromagnetic", "kind_of_order_is_decided_in_this_method": false}, "notes_on_the_results": {"notes": ["As cut, the slab has an electric field inside, from a polar cut or from charge that passes between its sides, and it wasn't relaxed. Another termination of this face needn't have one. Such a field tilts a slab's levels, and makes its energy depend on its thickness. So its figures are unreliable, and none is given as a value.", "The remaining notes are on the crystal's structure and ground state.", "The magnetic order is undecided, since the lowest states are too close to rank with confidence."], "on_the_method": {"known_error": "None applies, since it gives no value."}}, "run_times": {"this_property": ["The learned potential PET-OMat, first guess at the structure, which DFT may not use (36 atoms): 15 s on 4 vCPUs (AMD EPYC).", "The learned potential PET-OMat, screening and relaxations of candidate slabs, 11 runs: from 7 s (at most 96 atoms) to 24 min (at most 200 atoms, 12 faces) on 16 vCPUs (AMD EPYC), summing to 56 min.", "r²SCAN+U single point, 23 runs (spin-polarised): from 25 s (36 atoms, 36 k-points) to 32 min (216 atoms, 6 k-points, cell with vacuum) on 16 vCPUs, summing to 2.6 h.", "r²SCAN+U single point, 7 runs (spin-polarised, cell with vacuum): from 24 min to 64 min (both of those: 180 atoms, 28 k-points) on 32 vCPUs (Intel Xeon), summing to 5.4 h.", "r²SCAN+U relaxation in a fixed cell, 2 runs (spin-polarised, cell with vacuum): 2.5 min (108 atoms, 4 k-points, 7 steps) and 24 min (180 atoms, 6 k-points, 9 steps) on 16 vCPUs (AMD EPYC).", "r²SCAN+U relaxation in a fixed cell (180 atoms, 15 k-points, spin-polarised, cell with vacuum, 3 steps): 19 min on 32 vCPUs (Intel Xeon).", "r²SCAN+U single point with band energies (180 atoms, 28 k-points, bands at 17 k-points, spin-polarised, cell with vacuum): 48 min on 32 vCPUs (Intel Xeon).", "r²SCAN+U single point with band energies (36 atoms, 16 k-points, bands at 1 k-point, spin-polarised): 28 s on 4 vCPUs (AMD EPYC).", "HSE06 single point with band energies (36 atoms, 16 k-points, bands at 2 k-points, spin-polarised): 1.9 min on 16 vCPUs (AMD EPYC).", "HSE06 single point (108 atoms, 6 k-points, spin-polarised, cell with vacuum): 49 min on 16 vCPUs (Intel Xeon).", "Together these used 285 vCPU-hours.", "These runs were for 7 cuts of its faces together."]}}